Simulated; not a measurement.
{"formula": "RbNpS2", "space_group": "P6_3/mmc", "property": "magnetic ground state among collinear orders", "method": {"name": "r²SCAN+rVV10", "program": "dft", "known_error": "On compounds of Ce, Yb and the actinides in our tests, it told rightly whether a magnet has a net moment or is an antiferromagnet in 29 of 41, and gave moments to 30 of 43 that have no magnetic order."}, "notes": ["The moments are spins alone, and a site's is that within a sphere whose radius is about 0.4 of its atom's shortest bond.", "The values with spin–orbit coupling rest on a further run, with no atom moved and the spins started along c. All the others leave it out. A small change in an actinide's spin doesn't show that the coupling matters little.", "A partly filled 5f shell has several states in r²SCAN, and a calculation can end in one that is up to 0.1 eV per atom above the lowest, with another gap and another ranking of the magnetic orders.", "The moments on neptunium are the spins alone, without the orbital moment, which opposes the spin and is usually as large or larger. The real moments on neptunium, and their order, may be quite different, or they may vanish.", "r²SCAN puts the filled 5f levels of neptunium too high and the empty ones too low, so the real gap may be much wider than r²SCAN's.", "The ground state's two gaps alone don't show whether spin–orbit coupling has inverted the bands.", "With spin–orbit coupling a gap in r²SCAN+rVV10 is usually too narrow, unless the bands are inverted, so it needn't be nearer the real one than the gap without."], "caution": "Some of these results are doubtful; see the notes after them.", "values": {"magnetic_order": "ferromagnetic", "kind_of_order_is_decided_in_this_method": false, "net_moment_μB_per_formula_unit": 4.0, "magnetisation_T": 0.41, "site_moments_μB": {"Np": 3.68, "S": -0.03}, "with_spin_orbit": {"sizes_of_spin_moments_μB": {"Np": 3.53}, "net_spin_moment_μB_per_formula_unit": 3.88}, "without_it_on_the_same_k_points": {"sizes_of_spin_moments_μB": {"Np": 3.68}, "net_spin_moment_μB_per_formula_unit": 4.0}, "list_of_orders_from_another_structure_or_filling": [{"order": "spins opposed in none of the Np–Np pairs at 4.16 Å and half at 7.64 Å", "energy_meV_per_magnetic_atom": -0.4}, {"order": "spins opposed in none of the Np–Np pairs at 4.16 Å and all at 7.64 Å", "energy_meV_per_magnetic_atom": -0.1}, {"order": "parallel spins", "energy_meV_per_magnetic_atom": 0}, {"order": "spins opposed in 2/3 of the Np–Np pairs at 4.16 Å and none at 7.64 Å", "energy_meV_per_magnetic_atom": 12.1}]}, "structure": {"cell": {"a": 4.159, "c": 15.287}, "sites": [["Rb", "2c", "1/3", "2/3", 0.25], ["Np", "2a", 0, 0, 0], ["S", "4f", "1/3", "2/3", 0.5991]], "relaxed_in": "r²SCAN+rVV10", "starting_structure": "a calculated one from the Alexandria database"}, "ground_state": {"method": "r²SCAN+rVV10", "program": "dft", "energy_above_hull_meV_per_atom": 0}, "notes_on_the_results": {"notes": ["By their coarse meshes of k-points, the list's energies can be several meV off.", "The runs in the list of orders had another structure, spin state or filling of the orbitals than the ground state, so their energies don't measure the coupling of its spins.", "The magnetic order is undecided, since the lowest states are too close to rank with confidence. One of them has opposed spins and no net moment, and the values are for another.", "This is the lowest state found from 17 collinear starts. The list's distances and energies, per Np, are from rougher runs with fewer k-points, on one structure close to the final one. With the two compared states relaxed and with the full k-points, the best other state lies 0.3 meV per Np higher. In the rougher runs, an opposed order at −0.1 meV per Np has a gap in r²SCAN+rVV10 that is 0.18 eV wider than parallel spins'. The list leaves out further states, from +12.1 up.", "Parallel spins gain 360 meV per Np on leaving the crystal's symmetry, under which the electrons share a degenerate level's orbitals equally. That comes from filling some of those orbitals rather than others, together with the distortion, and mostly from the filling if the atoms hardly move.", "Spin–orbit coupling, which the search of orders leaves out, splits an f shell's levels by itself, so the real crystal may gain nothing by distorting."]}}